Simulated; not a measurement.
{"formula": "Pd2HfSn", "space_group": "P4/mmm", "property": "relaxed structure and formation energy", "method": {"name": "r²SCAN", "program": "dft", "known_error": "On alloys and other crystals with few anions or none in our tests, it missed measured formation enthalpies by 0.05 eV per atom and volumes by 1.5% on average. Its competing phases and elements may have used any of our builds. Put on one zero, their energies agreed within 0.13 meV per atom in nine of ten, but about one magnetic run in fifty ended in another state."}, "notes": ["A learned potential took the relaxation's first steps, and DFT finished it. No distortion of lower symmetry was looked for, except any that an order of spins or orbitals brings, so the crystal may be unstable against one.", "The values with spin–orbit coupling rest on a further run, with no atom moved. All the others leave it out.", "The hull is built from a list of measured and predicted phases of these elements, in the same method. Most of those were relaxed by a learned potential and then loosely by DFT, which in a few left the potential's cell as it was.", "In our tests the cohesive energies of 22 transition metals missed by 0.4 eV per atom on average, and a compound carries its elements' errors in proportion.", "The states at the Fermi level are averaged over about 0.1 eV.", "The formation energy is relative to fcc Pd (ferromagnetic in r²SCAN, unlike the real metal; the moments lower that metal by about 10 meV per Pd atom), hcp Hf and grey Sn.", "r²SCAN puts grey tin, the reference for Sn, about 0.1 eV per atom too far below white tin, the metal (against the real difference in Mehl et al., arXiv:2010.07168). So a metal's formation energy can be about 0.1 eV too high for each Sn atom, as our fit to measured intermetallics also finds, with a wide scatter. That changes its energy above the hull only where elemental Sn is a competing phase."], "values": {"formation_energy_eV_per_atom": -0.633, "energy_above_hull_meV_per_atom": 132, "cohesive_energy_eV_per_atom": 5.09, "band_gap_eV": 0.0, "states_at_fermi_level_per_eV_per_atom": 0.23, "unenhanced_sommerfeld_coefficient_mJ_per_K2_per_mol_of_atoms": 0.54, "density_g_per_cm3": 11.47, "volume_Å3_per_atom": 18.45, "magnetic_order": "none", "formation_energy_with_spin_orbit_eV_per_atom": -0.628, "band_gap_with_spin_orbit_eV": 0.0, "states_at_fermi_level_with_spin_orbit_per_eV_per_atom": 0.23, "dimensions_of_bonding": 3, "is_polar": false, "nearest_neighbours_Å": {"Pd–Pd": 2.77, "Pd–Hf": 2.82, "Pd–Sn": 2.97}, "neighbours": {"Pd": "2 Pd at 2.77 and 3.37 Å, 4 Hf at 2.82 Å and 4 Sn at 2.97 Å", "Hf": "8 Pd at 2.82 Å, 2 Sn at 3.07 Å and 4 Hf at 3.47 Å", "Sn": "8 Pd at 2.97 Å, 2 Hf at 3.07 Å and 4 Sn at 3.47 Å"}, "lowest_mixture_of_other_formulas": [{"formula": "HfPdSn", "space_group": "F-43m", "share_of_atoms": 0.5, "formation_energy_eV_per_atom": -0.774, "structure_is_from": "the Materials Project"}, {"formula": "HfPd3", "space_group": "P6_3/mmc", "share_of_atoms": 0.333, "formation_energy_eV_per_atom": -0.881, "structure_is_from": "the Materials Project"}, {"formula": "PdSn", "space_group": "Pnma", "share_of_atoms": 0.167, "formation_energy_eV_per_atom": -0.503, "structure_is_from": "the Materials Project"}], "energy_above_that_mixture_meV_per_atom": 132}, "structure": {"cell": {"a": 3.469, "c": 6.135}, "sites": [["Pd", "2g", 0, 0, 0.2256], ["Hf", "1c", 0.5, 0.5, 0], ["Sn", "1d", 0.5, 0.5, 0.5]], "relaxed_in": "r²SCAN", "before_relaxation": {"source": "a calculated one from the Alexandria database", "space_group": "P4/mmm", "cell": {"a": 3.483, "c": 6.199}, "sites": [["Pd", "2g", 0, 0, 0.2251], ["Hf", "1c", 0.5, 0.5, 0], ["Sn", "1d", 0.5, 0.5, 0.5]]}}, "notes_on_the_results": {"notes": ["Another structure of this formula, one built by analogy in space group Fm-3m, lies 73 meV per atom below the crystal. That structure has a formation energy of −0.706 eV per atom and 17.6 Å³ per atom, and is listed with 4 atoms in its primitive cell. On its own mesh of k-points, that structure's gap is zero in r²SCAN.", "No lower state came from starting with parallel spins."]}, "run_times": {"relaxation_and_ground_state": ["The learned potential PET-MAD, first guess at the structure, which DFT may not use (4 atoms): 11 s on 4 vCPUs (AMD EPYC).", "r²SCAN single point, 4 runs (4 atoms): from 8 s (392 k-points, light settings) to 12 s (392 k-points, spin-polarised, light settings) on 4 vCPUs (Intel Xeon), summing to 41 s.", "r²SCAN relaxation (4 atoms, 512 k-points, 5 steps): 23 s on 4 vCPUs (Intel Xeon).", "r²SCAN relaxation (4 atoms, 2,744 k-points, 5 steps): 10 s on 16 vCPUs (Intel Xeon).", "r²SCAN single point with band energies (4 atoms, 576 k-points, bands at 269 k-points): 20 s on 4 vCPUs (Intel Xeon).", "r²SCAN single point with density of states (4 atoms, 2,000 k-points): 29 s on 4 vCPUs (Intel Xeon).", "r²SCAN+SOC single point with density of states (4 atoms, 2,000 k-points): 19 s on 16 vCPUs (Intel Xeon).", "Together these used 16 vCPU-minutes."]}}